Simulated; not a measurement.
{"formula": "SrBiCuS3", "space_group": "Cmcm", "property": "infrared spectrum", "method": {"name": "r²SCAN, from the harmonic vibrations at Γ and the Born charges", "program": "dft", "known_error": "In our tests of r²SCAN on 200 measured infrared and Raman lines of 41 crystals, half of the frequencies were within 1.6% and nine in ten within 7%, soft ones worst, but no intensity was compared with a measurement."}, "notes": ["By symmetry, the optical modes are 5Ag + 4B1g + B2g + 5B3g, seen in Raman spectra alone; 6B1u + 6B2u + 4B3u, seen in infrared spectra alone; and 2Au, seen in neither.", "Only a few kinds of bond are examined in naming a mode's motion, so it may also stretch others.", "The lines are at their harmonic, transverse frequencies. Stability away from Γ wasn't calculated. Intensities are areas, averaged over directions and for a mole of the formula as it's written. A relative one has the largest as 100, and is null where symmetry forbids the line. Brackets give the direction of the field that is absorbed. Only the main shares of the kinetic energy are given.", "The values leave out spin–orbit coupling.", "The remaining notes are on the crystal's structure and ground state.", "r²SCAN puts Cu's and Ag's filled d levels too high, so such a compound's gap is typically 0.6 to 1.1 eV too narrow, and can close.", "With spin–orbit coupling a gap in r²SCAN is usually too narrow, so it needn't be nearer the real one than the gap without."], "caution": "Some of these results are doubtful; see the notes after them.", "structure": {"cell": {"a": 3.994, "b": 13.014, "c": 10.488}, "sites": [["Sr", "4c", 0, 0.2515, 0.25], ["Bi", "4a", 0, 0, 0], ["Cu", "4c", 0, 0.531, 0.25], ["S", "4c", 0, 0.9242, 0.25], ["S", "8f", 0, 0.3587, 0.5719]], "relaxed_in": "r²SCAN", "starting_structure": "a calculated one, made by putting other elements into a structure from the Materials Project or the Crystallography Open Database and relaxing it with the learned potential PET-OMat"}, "values": {"infrared_active_lines": 16, "strongest_line_cm-1": 135, "its_intensity_km_per_mol": 877, "total_intensity_km_per_mol": 3162, "highest_polar_longitudinal_frequency_cm-1": 278, "lines": [{"frequency_cm-1": 35, "symmetry": "Au", "relative_intensity": null, "raman_active": false, "kinetic_energy": "Bi 99%"}, {"frequency_cm-1": 45, "symmetry": "B1u (∥ c)", "relative_intensity": 0, "raman_active": false, "kinetic_energy": "Bi 56%, Sr 32%"}, {"frequency_cm-1": 47, "symmetry": "B3u (∥ a)", "relative_intensity": 25, "raman_active": false, "kinetic_energy": "Bi 52%, Cu 23%"}, {"frequency_cm-1": 52, "symmetry": "B1g", "relative_intensity": null, "raman_active": true, "kinetic_energy": "Cu 85%"}, {"frequency_cm-1": 64, "symmetry": "B3g", "relative_intensity": null, "raman_active": true, "kinetic_energy": "Sr 73%, S 18%"}, {"frequency_cm-1": 68, "symmetry": "B3u (∥ a)", "relative_intensity": 20, "raman_active": false, "kinetic_energy": "Cu 60%, S 20%, Sr 19%"}, {"frequency_cm-1": 72, "symmetry": "Ag", "relative_intensity": null, "raman_active": true, "kinetic_energy": "Cu 56%, Sr 31%"}, {"frequency_cm-1": 73, "symmetry": "B1u (∥ c)", "relative_intensity": 21, "raman_active": false, "kinetic_energy": "Cu 50%, Bi 30%, S 19%"}, {"frequency_cm-1": 87, "symmetry": "B3g", "relative_intensity": null, "raman_active": true, "kinetic_energy": "Cu 75%, Sr 17%"}, {"frequency_cm-1": 89, "symmetry": "B1g", "relative_intensity": null, "raman_active": true, "kinetic_energy": "Sr 81%"}, {"frequency_cm-1": 91, "symmetry": "B2u (∥ b)", "relative_intensity": 1, "raman_active": false, "kinetic_energy": "Cu 68%, Bi 28%"}, {"frequency_cm-1": 91, "symmetry": "B1u (∥ c)", "relative_intensity": 2, "raman_active": false, "kinetic_energy": "Bi 48%, Sr 46%"}, {"frequency_cm-1": 104, "symmetry": "B2u (∥ b)", "relative_intensity": 1, "raman_active": false, "kinetic_energy": "Bi 88%"}, {"frequency_cm-1": 115, "symmetry": "Au", "relative_intensity": null, "raman_active": false, "kinetic_energy": "S 99%"}, {"frequency_cm-1": 118, "symmetry": "Ag", "relative_intensity": null, "raman_active": true, "kinetic_energy": "Sr 65%, Cu 32%"}, {"frequency_cm-1": 126, "symmetry": "B2u (∥ b)", "relative_intensity": 19, "raman_active": false, "kinetic_energy": "Sr 76%"}, {"frequency_cm-1": 135, "symmetry": "B3u (∥ a)", "relative_intensity": 100, "raman_active": false, "kinetic_energy": "S 55%, Sr 44%"}, {"frequency_cm-1": 145, "symmetry": "B1u (∥ c)", "relative_intensity": 98, "raman_active": false, "kinetic_energy": "S 81%"}, {"frequency_cm-1": 165, "symmetry": "B1u (∥ c)", "relative_intensity": 14, "raman_active": false, "kinetic_energy": "S 85%"}, {"frequency_cm-1": 189, "symmetry": "B1g", "relative_intensity": null, "raman_active": true, "kinetic_energy": "S 89%", "motion": "stretches Cu–S"}, {"frequency_cm-1": 193, "symmetry": "B3u (∥ a)", "relative_intensity": 3, "raman_active": false, "kinetic_energy": "S 93%", "motion": "stretches Cu–S"}, {"frequency_cm-1": 196, "symmetry": "B2u (∥ b)", "relative_intensity": 46, "raman_active": false, "kinetic_energy": "S 73%", "motion": "stretches Cu–S"}, {"frequency_cm-1": 201, "symmetry": "Ag", "relative_intensity": null, "raman_active": true, "kinetic_energy": "S 87%", "motion": "stretches Cu–S"}, {"frequency_cm-1": 211, "symmetry": "B3g", "relative_intensity": null, "raman_active": true, "kinetic_energy": "S 80%", "motion": "stretches Cu–S"}, {"frequency_cm-1": 214, "symmetry": "B2g", "relative_intensity": null, "raman_active": true, "kinetic_energy": "S 100%"}, {"frequency_cm-1": 219, "symmetry": "B1u (∥ c)", "relative_intensity": 5, "raman_active": false, "kinetic_energy": "S 80%", "motion": "stretches Cu–S"}, {"frequency_cm-1": 223, "symmetry": "B1g", "relative_intensity": null, "raman_active": true, "kinetic_energy": "S 98%"}, {"frequency_cm-1": 245, "symmetry": "B2u (∥ b)", "relative_intensity": 2, "raman_active": false, "kinetic_energy": "S 92%"}, {"frequency_cm-1": 246, "symmetry": "B3g", "relative_intensity": null, "raman_active": true, "kinetic_energy": "S 97%"}, {"frequency_cm-1": 250, "symmetry": "B2u (∥ b)", "relative_intensity": 5, "raman_active": false, "kinetic_energy": "S 93%", "motion": "stretches Cu–S"}, {"frequency_cm-1": 255, "symmetry": "Ag", "relative_intensity": null, "raman_active": true, "kinetic_energy": "S 98%"}, {"frequency_cm-1": 271, "symmetry": "Ag", "relative_intensity": null, "raman_active": true, "kinetic_energy": "S 99%"}, {"frequency_cm-1": 272, "symmetry": "B3g", "relative_intensity": null, "raman_active": true, "kinetic_energy": "S 98%"}]}, "ground_state": {"method": "r²SCAN", "program": "dft", "energy_above_hull_meV_per_atom": 17, "magnetic_order": "none"}, "notes_on_the_results": {"notes": ["The second strongest line, at 145 cm⁻¹, is 98% as strong as the strongest, so a small error could make them change places.", "The Born charges, as means over directions and each element's atoms, are 2.90 for Sr, 5.19 for Bi, 0.42 for Cu and −2.84 for S. A line's dipole needn't follow from the mean Born charges, since their principal values run from 2.43 to 3.56 for Sr, from 2.75 to 6.48 for Bi and from −4.62 to −1.78 for S.", "The remaining notes are on the crystal's structure and ground state.", "The crystal lies 17 meV per atom above another structure of this formula, one built by analogy with a form of SrLaCuS₃, in space group Pnma."]}, "run_times": {"this_property": ["r²SCAN DFPT Γ-point phonons, permittivity and Born charges with their ground state (12 atoms, 81 k-points, 192-point k-mesh for the density and further k-points of its own for the field's response): 3.4 min on 4 vCPUs (AMD EPYC 9R45)."]}}